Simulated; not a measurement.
{"formula": "Hf2Al3", "space_group": "Fdd2", "property": "pair of antisites", "of": {"defect": "Al and Hf on each other's sites", "charge": 0}, "method": {"name": "r²SCAN supercell, relaxed in a fixed cell", "program": "dft", "known_error": "It wasn't checked against measurement; in our tests larger cells changed it by up to 0.52 eV, and may change it by more where the two atoms aren't neighbours or leave their sites."}, "notes": ["Two nearby atoms of unlike elements, from among Al and Hf, were exchanged in a supercell of 60 atoms that repeats every 9.5 Å, and all atoms were relaxed in the fixed cell.", "An element's sites are numbered in the order in which the structure lists them.", "The values leave out spin–orbit coupling."], "structure": {"cell": {"a": 9.491, "b": 13.766, "c": 5.496}, "sites": [["Hf", "16b", 0.0665, 0.1971, 0], ["Al", "8a", 0, 0, 0.1347], ["Al", "16b", 0.068, 0.1147, 0.5084]], "relaxed_in": "r²SCAN", "starting_structure": "a calculated one from the Materials Project"}, "values": {"energy_to_exchange_two_nearby_atoms_eV": 2.65}, "ground_state": {"method": "r²SCAN", "program": "dft", "energy_above_hull_meV_per_atom": 20, "magnetic_order": "none"}, "notes_on_the_results": {"notes": ["The cheapest pair is Al1–Hf (2.83 Å), whose exchange takes 2.65 eV.", "The mean distance to the atoms that were nearest to each site goes from 2.75 to 2.89 Å with Hf on Al1's site (3 Hf and 5 Al, which end at 2.74 to 2.97 Å) and from 2.93 to 2.89 Å with Al on Hf's site (1 Hf and 8 Al, which end at 2.70 to 3.21 Å). Those atoms are each site's nearest before the swap, and needn't be so afterwards. The distances that shorten by 0.4 Å or more, to under 3.6 Å, are 1 Al–Hf from 3.38 to 2.91 Å, 1 Al–Hf from 3.84 to 3.27 Å, 1 Al–Hf from 3.84 to 3.42 Å and 1 Al–Hf from 4.11 to 3.57 Å.", "A learned potential (PET-OMat) gave DFT its first guesses, and found no other low minimum by pushing the atoms around this pair, leaving aside any in which it goes back. Also relaxed: Al2–Hf (2.86 Å), 0.06 eV higher; Al1–Hf (2.88 Å), 0.16 eV higher; Al2–Hf (2.88 Å), 0.16 eV higher; Al1–Hf (3.16 Å), 0.39 eV higher; Al2–Hf (2.89 Å), 0.42 eV higher; Al2–Hf (2.93 Å), 0.57 eV higher; Al2–Hf (3.02 Å), 0.68 eV higher. Part of that comparison is only on the relaxation's coarser k-points."]}, "run_times": {"this_property": ["The learned potential PET-OMat, relaxations of a supercell with an antisite pair (60 atoms, 8 defect positions): 27 s on 16 vCPUs (Intel Xeon).", "r²SCAN relaxation in a fixed cell, 9 runs (60 atoms, 3×3×3 k-mesh): from 85 s to 2.6 min (both of those: 5 steps) on 16 vCPUs (AMD EPYC), summing to 17 min.", "r²SCAN single point, 3 runs: from 13 s (10 atoms, 864 k-points) to 5.8 min (60 atoms, 144 k-points) on 16 vCPUs (AMD EPYC), summing to 12 min.", "r²SCAN single point (10 atoms, 162 k-points): 12 s on 4 vCPUs (AMD EPYC).", "Together these used 7.8 vCPU-hours.", "Its runs, timed or not, include those on the perfect crystal."]}}